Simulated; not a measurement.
{"formula": "CuAl2O4", "space_group": "Fd-3m", "property": "relaxed structure and ground state", "method": {"name": "LAK", "program": "VASP 6.6.1", "in_general": "The crystal is relaxed with density functional theory in VASP, a plane-wave PAW code, using LAK, a meta-GGA functional, with spin. DFT starts from a learned potential's guess (PET-MAD or PET-OMat) where that lies near the starting structure, and from the starting structure too where the guess goes far. A few collinear magnetic orders are tried wherever a moment survives, and the relaxation keeps the starting symmetry unless such an order lowers it. All this is at 0 K, for perfectly ordered crystals, without zero-point energy, spin–orbit coupling, a Hubbard U or long-range dispersion forces. VASP gives the energies, forces and stresses, and our own optimiser moves the atoms and the cell, with the stress corrected for the finite cutoff.", "caveats": ["It is calculated as a normal spinel, with all the Cu on the tetrahedral sites. Real samples are partly inverted."]}, "caution": "Some of these results are doubtful; see the notes after them.", "values": {"volume_Å3_per_atom": 9.59, "density_g_per_cm3": 4.49, "formation_energy_eV_per_atom": -2.542, "band_gap_eV": 0.14, "least_direct_gap_eV": 0.31, "magnetic_order": "ferromagnetic", "net_spin_moment_μB_per_formula_unit": 1.0, "largest_atomic_spin_moment_μB": 0.74}, "structure": {"origin_choice": 2, "cell": {"a": 8.128}, "sites": [["Cu", "8a", 0.125, 0.125, 0.125], ["Al", "16d", 0.5, 0.5, 0.5], ["O", "32e", 0.2648, 0.2648, 0.2648]], "relaxed_in": "LAK", "starting_structure": "a calculated one from the Materials Project", "before_relaxation": {"space_group": "Fd-3m", "origin_choice": 2, "cell": {"a": 8.062}, "sites": [["Cu", "8a", 0.125, 0.125, 0.125], ["Al", "16d", 0.5, 0.5, 0.5], ["O", "32e", 0.2645, 0.2645, 0.2645]]}}, "notes_on_the_results": {"notes": ["Relaxed CuAl₂O₄: space group Fd-3m, 14 atoms in the primitive cell, 9.59 Å³ per atom, 4.49 g/cm³", "Neighbours: Cu has 4 O at 1.97 Å [CuO₄ tetrahedron]. Al has 6 O at 1.92 Å [AlO₆ octahedron, angles 83 to 97°]. O has 3 Al at 1.92 Å and 1 Cu at 1.97 Å. The shortest Al–Al distance is 2.87 Å, Cu–Al 3.37 Å and Cu–Cu 3.52 Å.", "Formation energy: −2.542 eV per atom, from fcc Cu (space group Fm-3m), fcc Al (space group Fm-3m) and O₂ molecules.", "Magnetism: undecided, since the lowest states are too close to rank with confidence. One has opposed spins and no net moment, and the results here are for another, which is ferromagnetic, with a net moment of 1.00 μB per formula unit (μ₀M = 0.174 T). The moments within atomic spheres, whose radii are about 0.4 of each atom's shortest bond and so grow with it, are Cu 0.74; O 0.12 and 0.03 μB.", "No state is clearly lower than this one, of those found from 20 collinear starts. On one structure close to the final one, rougher runs with fewer k-points give the states these energies in meV per Cu, by the share of Cu–Cu pairs that are opposed: all at 3.47 Å and none at 3.54 Å, −6.4; none at 3.47 Å and all at 3.54 Å, −3.7; all at 3.47 Å and all at 3.54 Å, −2.3; all at 3.47 Å and 2/3 at 3.54 Å, −2.1; parallel, 0. With each relaxed and with the full k-points, the best other state lies 3.3 meV per Cu lower. That is within these runs' error, and here parallel spins are shown. The list leaves out further states, from +0.6 up.", "The starting symmetry leaves electrons in a partly filled degenerate level, so strains that split it were tried too, and led to this state.", "Parallel spins gain 171 meV per Cu on leaving the crystal's symmetry, under which the electrons share a degenerate level's orbitals equally. That comes from filling some of those orbitals rather than others, together with the distortion, and mostly from the filling if the atoms hardly move.", "That distortion strains the crystal by up to 1.7% and shifts atoms by up to 0.04 Å, which is averaged out in the structure above. Before that averaging, Cu has 4 O (1 at 1.89 and 3 at 1.99 Å).", "Band gap (LAK): 0.14 eV, indirect, from Γ to a point near k = (0.45, 0.45, 0.45). Both edges belong to the minority spin. The least direct gap within one spin is 0.31 eV, at a point near k = (0.42, 0.42, 0.25). Here k is in the reciprocal axes of the conventional cell."]}, "run_times": {"this_calculation": ["VASP, LAK single point, 23 runs: from 1.7 min (14 atoms, 5×5×5 k-mesh, light settings) to 20 min (28 atoms, 64 k-points, spin-polarised, light settings) on 4 vCPUs (AMD EPYC), summing to 2.2 h.", "VASP, LAK single point, 4 runs (28 atoms, spin-polarised): from 5.2 min (108 k-points) to 8.6 min (64 k-points, light settings) on 16 vCPUs (AMD EPYC), summing to 27 min.", "The learned potential PET-OMat, finite-difference Hessian to precondition DFT's relaxation, 4 runs: from 9 s (14 atoms) to 16 s (28 atoms) on 4 vCPUs, summing to 49 s.", "VASP, LAK relaxation, 4 runs (spin-polarised): from 3.5 min (14 atoms, 6×6×6 k-mesh, 3 steps) to 22 min (28 atoms, 32 k-points, 5 steps) on 16 vCPUs, summing to 44 min.", "VASP, LAK single point with band energies (14 atoms, 175 k-points, bands at 136 k-points, spin-polarised): 12 min on 16 vCPUs (Intel Xeon).", "Together these used 31 vCPU-hours."]}}